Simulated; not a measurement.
{"formula": "Ti3Ir2CuGa2Al", "space_group": "Amm2", "property": "relaxed structure and formation energy", "method": {"name": "r²SCAN", "program": "dft", "known_error": "On alloys and other crystals with few anions or none in our tests, it missed measured formation enthalpies by 0.05 eV per atom and volumes by 1.5% on average. Its competing phases and elements may have used one too. Put on one zero, their energies agreed within 0.13 meV per atom in nine of ten, but about one magnetic run in fifty ended in another state."}, "notes": ["A learned potential took the relaxation's first steps, and DFT finished it. No distortion of lower symmetry was looked for, except any that an order of spins or orbitals brings, so the crystal may be unstable against one.", "The values with spin–orbit coupling rest on a further run, with no atom moved and the spins started along c. All the others leave it out.", "The hull is built from a list of measured and predicted phases of these elements, in the same method. Most of those were relaxed by a learned potential and then loosely by DFT, which in a few left the potential's cell as it was.", "In our tests the cohesive energies of 22 transition metals missed by 0.4 eV per atom on average, and a compound carries its elements' errors in proportion.", "The states at the Fermi level are averaged over about 0.1 eV.", "A label such as Ti1 counts that element's sites, in the structure's order.", "Our list of phases has no other structure of this formula, so none was compared."], "caution": "Some of these results are doubtful; see the notes after them.", "structure": {"cell": {"a": 2.973, "b": 12.446, "c": 7.174}, "sites": [["Ti", "2a", 0, 0, 0], ["Ti", "4d", 0, 0.1933, 0.4288], ["Ir", "4e", 0.5, 0.1629, 0.1196], ["Cu", "2a", 0, 0, 0.6197], ["Ga", "4e", 0.5, 0.1399, 0.755], ["Al", "2b", 0.5, 0, 0.3437]], "relaxed_in": "r²SCAN", "before_relaxation": {"source": "a calculated one from the Open Quantum Materials Database", "space_group": "Amm2", "cell": {"a": 2.978, "b": 12.516, "c": 7.202}, "sites": [["Ti", "2a", 0, 0, 0], ["Ti", "4d", 0, 0.1943, 0.4264], ["Ir", "4e", 0.5, 0.1639, 0.1197], ["Cu", "2a", 0, 0, 0.6167], ["Ga", "4e", 0.5, 0.1393, 0.7545], ["Al", "2b", 0.5, 0, 0.3411]]}}, "values": {"formation_energy_eV_per_atom": -0.735, "energy_above_hull_meV_per_atom": 6, "cohesive_energy_eV_per_atom": 5.34, "band_gap_eV": 0.0, "states_at_fermi_level_per_eV_per_atom": 0.23, "unenhanced_sommerfeld_coefficient_mJ_per_K2_per_mol_of_atoms": 0.54, "density_g_per_cm3": 9.48, "volume_Å3_per_atom": 14.75, "magnetic_order": "antiferromagnetic", "kind_of_order_is_decided_in_this_method": true, "net_moment_μB_per_formula_unit": 0.0, "formation_energy_with_spin_orbit_eV_per_atom": -0.732, "band_gap_with_spin_orbit_eV": 0.0, "states_at_fermi_level_with_spin_orbit_per_eV_per_atom": 0.24, "dimensions_of_bonding": 3, "is_polar": true, "nearest_neighbours_Å": {"Cu–Al": 2.48, "Cu–Ga": 2.49, "Ir–Al": 2.59, "Ti–Ir": 2.66}, "neighbours": {"Ti1": "4 Ir at 2.66 Å, 1 Cu at 2.73 Å, 2 Al at 2.88 Å, 4 Ga at 2.89 Å and 2 Ti at 2.97 Å", "Ti2": "4 Ir at 2.70 Å, 1 Cu at 2.77 Å, 4 Ga (2 at 2.84 and 2 at 2.85 Å), 2 Al at 2.89 Å and 2 Ti at 2.97 Å", "Ir": "1 Al at 2.59 Å, 2 Ga at 2.63 and 2.64 Å, 6 Ti (2 at 2.66 and 4 at 2.70 Å) and 2 Ir at 2.97 Å", "Cu": "2 Al at 2.48 Å, 4 Ga at 2.49 Å and 3 Ti (1 at 2.73 and 2 at 2.77 Å)", "Ga": "2 Cu at 2.49 Å, 2 Ir at 2.63 and 2.64 Å, 6 Ti (2 at 2.84, 2 at 2.85 and 2 at 2.89 Å) and 2 Ga at 2.97 Å [anticuboctahedron]", "Al": "2 Cu at 2.48 Å, 2 Ir at 2.59 Å, 6 Ti (2 at 2.88 and 4 at 2.89 Å) and 2 Al at 2.97 Å [anticuboctahedron]"}, "shortest_distances_of_other_pairs_Å": {"Cu–Cu": 2.97, "Ga–Al": 3.43}, "lowest_mixture_of_other_formulas": [{"formula": "TiIrGa", "space_group": "P-62m", "share_of_atoms": 0.413, "formation_energy_eV_per_atom": -0.865, "structure_is_from": "Alexandria"}, {"formula": "Ti13Ir8Al9", "space_group": "R3m", "share_of_atoms": 0.318, "formation_energy_eV_per_atom": -0.921, "structure_is_by_analogy": true}, {"formula": "TiCuGa2", "space_group": "P4/mmm", "share_of_atoms": 0.106, "formation_energy_eV_per_atom": -0.4, "structure_is_from": "OQMD"}, {"formula": "TiCuGa", "space_group": "P6_3/mmc", "share_of_atoms": 0.095, "formation_energy_eV_per_atom": -0.379, "structure_is_by_analogy": true}, {"formula": "Cu10Al3", "space_group": "P6_3/m", "share_of_atoms": 0.069, "formation_energy_eV_per_atom": -0.188, "structure_is_by_analogy": true}], "energy_above_that_mixture_meV_per_atom": 6}, "notes_on_the_results": {"notes": ["The formation energy is relative to ω-Ti (lower in r²SCAN than its usual form), fcc Ir, fcc Cu, α-Ga and fcc Al.", "Only some starts reach its moments, and DFT often gives such a metal moments that the real one lacks, so this one's may not be real.", "It has no gap, as the valence and conduction bands overlap, by at least 0.27 eV.", "With spin–orbit coupling it has no gap, as the valence and conduction bands overlap by at least 0.30 eV. Without it there is none, as they overlap by at least 0.27 eV. The two overlaps come from different k-points, so a change in them needn't all be the coupling's."]}, "run_times": {"relaxation_and_ground_state": ["The learned potential PET-MAD, first guess at the structure, which DFT may not use (9 atoms): 16 s on 4 vCPUs (AMD EPYC).", "r²SCAN single point, 9 runs (9 atoms): from 15 s (240 k-points, light settings) to 61 s (240 k-points, spin-polarised, light settings) on 4 vCPUs (AMD EPYC), summing to 4.7 min.", "r²SCAN single point, 5 runs (spin-polarised): from 22 s to 40 s (both of those: 18 atoms, 128 k-points, light settings) on 16 vCPUs (AMD EPYC), summing to 2.5 min.", "r²SCAN relaxation, 2 runs (9 atoms, 288 k-points, 5 steps): 13 s and 39 s (spin-polarised) on 16 vCPUs (AMD EPYC).", "r²SCAN single point with band energies, 3 runs (9 atoms, 660 k-points, spin-polarised): from 36 s (bands at 34 k-points) to 62 s (bands at 426 k-points) on 16 vCPUs (AMD EPYC), summing to 2.4 min.", "r²SCAN single point with density of states (9 atoms, 150 k-points, 1,200-point k-mesh for the density of states, spin-polarised): 31 s on 16 vCPUs (AMD EPYC).", "r²SCAN+SOC single point with density of states (9 atoms, 150 k-points, 1,200-point k-mesh for the density of states): 4.4 min on 16 vCPUs (AMD EPYC).", "r²SCAN+SOC single point with band energies (9 atoms, 150 k-points, bands at 22 k-points): 1.9 min on 16 vCPUs (AMD EPYC).", "Together these used 3.7 vCPU-hours."]}}